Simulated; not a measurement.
{"formula": "ZnV2O4", "space_group": "I4_1/a", "property": "band gap", "method": {"name": "HSE06, without phonons or spin–orbit coupling", "program": "dft", "known_error": "In our tests on seven magnetic oxides of Ti or V, HSE06's gap was 0.9 to 2.2 eV wider than the measured one."}, "notes": ["Whether the gap is direct is judged in the zone of the magnetic cell, which is twice as large as the crystal's primitive cell and folds its bands.", "Excitations within a partly filled d shell can absorb light far below this gap.", "The remaining notes are on the crystal's structure and ground state.", "r²SCAN+U can choose the wrong magnetic order, or give one to a crystal that really has none.", "With a U, an order of the d orbitals can distort a crystal far more than it really does."], "structure": {"origin_choice": 2, "cell": {"a": 5.976, "c": 8.332}, "sites": [["Zn", "4a", 0, 0.25, 0.125], ["V", "8d", 0, 0, 0.5], ["O", "16f", 0.0077, 0.0194, 0.7397]], "relaxed_in": "r²SCAN+U (U = 1 eV on V)", "starting_structure": "a measured one from the Crystallography Open Database"}, "values": {"band_gap_eV": 2.78, "gap_type": "indirect", "least_direct_gap_eV": 2.94, "sizes_of_the_largest_moments_within_atomic_spheres_μB": {"V": 1.52}}, "measured": ["Measured on ZnV2O4 (Fd-3m): ordered moment 0.65 μB (for V, in the slightly tetragonal phase below 51 K, at 1.8 K, by neutron diffraction, on a powder).", "Measured on ZnV2O4 (spinel): ordered moment 0.6 μB (for V, approximate, below Néel temperature)."], "ground_state": {"method": "r²SCAN+U", "program": "dft", "energy_above_hull_meV_per_atom": 0, "band_gap_eV": 1.39, "magnetic_order": "antiferromagnetic"}, "notes_on_the_results": {"notes": ["The remaining notes are on the crystal's structure and ground state.", "The crystal's relaxation began in space group Fd-3m with 14 atoms in the primitive cell, and didn't keep that symmetry."]}, "run_times": {"this_property": ["HSE06 single point with band energies (28 atoms, 32 k-points, bands at 1 k-point, spin-polarised): 3.5 min on 16 vCPUs (AMD EPYC)."]}}